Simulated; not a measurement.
{"material": "amorphous Ta₀.₈Si₀.₂O₂.₄ on 4H-SiC", "family": "amorphous insulators on GaN and silicon carbide", "design": {"channel": "4H-SiC", "host": "Ta", "guest": "Si", "share": 0.2, "nitrogen": 0}, "what": "one cell of amorphous Ta₀.₈Si₀.₂O₂.₄", "formula": "Ta24O72Si6", "method": "Quenched from the melt with the learned potential PET-MAD, which also gave the vibrations, and relaxed with its cell in r²SCAN (our DFT code). The gap with vibrations is from one snapshot, so its difference from the gap at rest is noisy. A gap is at Γ. It passes over one filled level for every 20 anions, and up to as many empty ones that are spread over fewer than ten atoms. The optical permittivity is from r²SCAN in VASP.", "check_against_measurements": {"summary": "Barriers for holes were compared with 18 photoemission values from three groups, mostly of simple oxides on GaN. A change of insulator within one group's values was 0.63 eV off, against 1.03 eV for predicting no change, but among the metal oxides alone it was hardly better than predicting no change. Barriers for electrons failed the same check (1.6 eV off, no better than no change), and oxynitrides, the interface's own dipole and the other properties are unchecked.", "properties": {"barrier for holes": {"bar": "missed, with an error in a change of 0.63 eV, where 0.5 was allowed and predicting no change gives 1.03", "least_change_taken_as_resolved": "0.65 eV"}}, "failed": {"barrier for electrons": "an error in a change of 1.63 eV, against a bar of 0.50 and 1.60 for predicting no change"}}, "known_limit": "Against 12 measured cases on GaN and SiC, ten of this method's conduction edges were within about 0.8 eV, as often high as low. MgO's was about 3 eV too low, and that of an oxide of Al and Ti 1.5 eV too high. So a change in the barrier for electrons between insulators was no better than predicting none.", "caveats": ["By our own rule, a cell is partly crystallised if its cations' strongest Bragg peak is over half a perfect crystal's. Glassy ones have 0.15 to 0.4 of it, and some lie between.", "The hybrid's gaps of these glasses can miss those of real films by about 2 eV either way. Silica's is 9.9 eV against a measured 8.9 (Afanas'ev and Stesmans, 2000), and MgO's barriers on GaN are 2.3 eV for holes and 0.1 for electrons, against a measured 1.2 and 2.8 (Supardan and colleagues, 2019)."], "quench_ps": 14.1, "partly_crystallised": false, "density_g_cm3": 6.232, "optical_permittivity_zz": 3.71, "gap_ev": {"r2scan": 4.163, "hse06": 5.251, "dielectric_dependent_pbe0": 6.206, "dielectric_dependent_pbe0_with_vibrations": 6.105}, "cations": {"Si": {"anions_around": 4.0, "median_bond_angstrom": 1.626}, "Ta": {"anions_around": 5.542, "median_bond_angstrom": 1.935}}, "largest_force_left_ev_angstrom": 0.035, "structure_from_learned_potential": {"lattice_angstrom": [[11.475, 0.0, 0.0], [0.0, 11.475, 0.0], [0.0, 0.0, 11.475]], "sites_fractional": [["O", 0.3408, 0.9556, 0.2647], ["Ta", 0.3247, 0.2833, 0.7043], ["Ta", 0.0258, 0.4588, 0.036], ["Ta", 0.7193, 0.3805, 0.9188], ["O", 0.2031, 0.2322, 0.2505], ["O", 0.9822, 0.8855, 0.1929], ["O", 0.1956, 0.6313, 0.7405], ["Ta", 0.641, 0.1562, 0.3085], ["Si", 0.3114, 0.9205, 0.1309], ["O", 0.4317, 0.9335, 0.0561], ["O", 0.0667, 0.1013, 0.6432], ["O", 0.8434, 0.5335, 0.3917], ["Ta", 0.8488, 0.1395, 0.0896], ["Ta", 0.8506, 0.5846, 0.2409], ["O", 0.3387, 0.2172, 0.0572], ["O", 0.7944, 0.2834, 0.0292], ["O", 0.7832, 0.1932, 0.2363], ["O", 0.6328, 0.2516, 0.8479], ["Ta", 0.1591, 0.6255, 0.3813], ["O", 0.5733, 0.1042, 0.1536], ["Ta", 0.5795, 0.1101, 0.7937], ["Si", 0.9245, 0.9899, 0.8674], ["O", 0.3579, 0.7934, 0.6957], ["O", 0.6946, 0.0893, 0.6805], ["O", 0.1426, 0.8772, 0.5996], ["O", 0.6474, 0.2486, 0.4463], ["O", 0.7797, 0.3908, 0.7636], ["O", 0.566, 0.3648, 0.019], ["O", 0.0504, 0.0541, 0.8586], ["Ta", 0.5186, 0.768, 0.7449], ["O", 0.3481, 0.347, 0.3886], ["O", 0.5808, 0.8563, 0.2211], ["Ta", 0.6136, 0.6501, 0.0353], ["O", 0.9311, 0.8778, 0.9525], ["O", 0.9297, 0.4534, 0.1701], ["O", 0.8425, 0.0876, 0.9271], ["O", 0.4672, 0.1253, 0.376], ["Ta", 0.1788, 0.1793, 0.105], ["O", 0.109, 0.3188, 0.0364], ["O", 0.0106, 0.6479, 0.2931], ["O", 0.4544, 0.3089, 0.5971], ["O", 0.1348, 0.7966, 0.3718], ["Ta", 0.7268, 0.9199, 0.6723], ["O", 0.7227, 0.88, 0.5192], ["O", 0.095, 0.1733, 0.431], ["O", 0.687, 0.0102, 0.3537], ["Si", 0.0778, 0.161, 0.7704], ["O", 0.6078, 0.0152, 0.9256], ["O", 0.6096, 0.6948, 0.4227], ["Si", 0.3896, 0.0082, 0.3864], ["O", 0.9953, 0.2729, 0.7794], ["O", 0.1331, 0.568, 0.0841], ["Ta", 0.5932, 0.9585, 0.0824], ["O", 0.5183, 0.722, 0.8965], ["O", 0.8148, 0.7647, 0.2707], ["O", 0.4274, 0.1582, 0.759], ["O", 0.2152, 0.0168, 0.0894], ["O", 0.9034, 0.6686, 0.0823], ["O", 0.5588, 0.4841, 0.4682], ["Ta", 0.6212, 0.8532, 0.3793], ["O", 0.8755, 0.9464, 0.7418], ["O", 0.357, 0.4495, 0.1278], ["O", 0.4789, 0.9066, 0.438], ["O", 0.7391, 0.5859, 0.582], ["O", 0.3086, 0.4273, 0.7782], ["Ta", 0.1134, 0.0246, 0.5099], ["Ta", 0.223, 0.7363, 0.6176], ["Ta", 0.9398, 0.4325, 0.7559], ["O", 0.0943, 0.4776, 0.8618], ["O", 0.086, 0.627, 0.5384], ["O", 0.2923, 0.6726, 0.486], ["Si", 0.224, 0.5311, 0.8328], ["O", 0.536, 0.3094, 0.2631], ["O", 0.1231, 0.4503, 0.3831], ["Ta", 0.4509, 0.3244, 0.1193], ["O", 0.89, 0.4563, 0.9329], ["Ta", 0.9045, 0.5911, 0.5555], ["O", 0.6663, 0.5394, 0.927], ["O", 0.5521, 0.9348, 0.7166], ["Ta", 0.505, 0.3349, 0.4447], ["O", 0.9838, 0.967, 0.4289], ["O", 0.9529, 0.428, 0.5911], ["Ta", 0.1901, 0.3073, 0.4093], ["O", 0.6986, 0.5818, 0.1634], ["O", 0.9073, 0.746, 0.4871], ["O", 0.0067, 0.1362, 0.1153], ["O", 0.2248, 0.2966, 0.5764], ["O", 0.2748, 0.6052, 0.2673], ["O", 0.2971, 0.5861, 0.9378], ["Ta", 0.9718, 0.8185, 0.3512], ["O", 0.2775, 0.0281, 0.4705], ["O", 0.527, 0.6429, 0.6349], ["O", 0.6915, 0.7755, 0.7393], ["Ta", 0.8671, 0.8243, 0.0945], ["Ta", 0.2994, 0.6209, 0.1039], ["Si", 0.6117, 0.6013, 0.5291], ["O", 0.7734, 0.9863, 0.1167], ["O", 0.9233, 0.5984, 0.7208], ["O", 0.6925, 0.7992, 0.0376], ["O", 0.2705, 0.7864, 0.1107], ["O", 0.2104, 0.2006, 0.7939], ["O", 0.4689, 0.6446, 0.1052]]}, "structure_after_r2scan": {"lattice_angstrom": [[11.288, 0.137, -0.279], [0.137, 11.355, -0.11], [-0.279, -0.11, 11.783]], "sites_fractional": [["O", 0.3405, 0.9676, 0.2621], ["Ta", 0.3245, 0.2866, 0.7023], ["Ta", 0.0205, 0.4622, 0.0317], ["Ta", 0.7152, 0.3814, 0.9126], ["O", 0.1947, 0.2305, 0.2537], ["O", 0.979, 0.8863, 0.2035], ["O", 0.1927, 0.6378, 0.7455], ["Ta", 0.651, 0.1578, 0.3102], ["Si", 0.307, 0.9226, 0.1331], ["O", 0.4233, 0.9328, 0.0571], ["O", 0.073, 0.101, 0.6444], ["O", 0.8504, 0.5291, 0.3834], ["Ta", 0.8451, 0.1441, 0.0868], ["Ta", 0.853, 0.5841, 0.2391], ["O", 0.3369, 0.217, 0.0683], ["O", 0.8017, 0.2916, 0.0245], ["O", 0.7838, 0.1986, 0.2319], ["O", 0.6258, 0.2548, 0.8417], ["Ta", 0.1669, 0.6236, 0.3822], ["O", 0.5655, 0.1084, 0.1601], ["Ta", 0.578, 0.1055, 0.7943], ["Si", 0.93, 0.9913, 0.8727], ["O", 0.3621, 0.7891, 0.6926], ["O", 0.6971, 0.0844, 0.6894], ["O", 0.1467, 0.8769, 0.6], ["O", 0.659, 0.2447, 0.4496], ["O", 0.7714, 0.3962, 0.7605], ["O", 0.5717, 0.3511, 0.0252], ["O", 0.0541, 0.0591, 0.8591], ["Ta", 0.526, 0.7621, 0.7406], ["O", 0.3445, 0.3388, 0.3946], ["O", 0.5811, 0.8601, 0.2184], ["Ta", 0.6091, 0.6544, 0.0333], ["O", 0.94, 0.8833, 0.9626], ["O", 0.9326, 0.454, 0.1641], ["O", 0.8397, 0.0872, 0.9269], ["O", 0.4723, 0.1297, 0.385], ["Ta", 0.1772, 0.1815, 0.1076], ["O", 0.1034, 0.3177, 0.0324], ["O", 0.0115, 0.6513, 0.2927], ["O", 0.4581, 0.3065, 0.6014], ["O", 0.1357, 0.7954, 0.3821], ["Ta", 0.7322, 0.9151, 0.6724], ["O", 0.7229, 0.8822, 0.5206], ["O", 0.0897, 0.1729, 0.4331], ["O", 0.6976, 0.0075, 0.3498], ["Si", 0.0799, 0.1626, 0.77], ["O", 0.5944, 0.0231, 0.9329], ["O", 0.6074, 0.6913, 0.4176], ["Si", 0.3938, 0.0117, 0.3857], ["O", 0.9887, 0.2723, 0.7785], ["O", 0.13, 0.5709, 0.0827], ["Ta", 0.5864, 0.9618, 0.0843], ["O", 0.5217, 0.7226, 0.8894], ["O", 0.8085, 0.7673, 0.2742], ["O", 0.424, 0.1489, 0.7481], ["O", 0.2064, 0.0166, 0.0856], ["O", 0.9007, 0.6718, 0.0859], ["O", 0.5517, 0.4775, 0.466], ["Ta", 0.6311, 0.8482, 0.3723], ["O", 0.8829, 0.938, 0.7502], ["O", 0.369, 0.4539, 0.1287], ["O", 0.4872, 0.9061, 0.4283], ["O", 0.7428, 0.577, 0.5672], ["O", 0.3089, 0.4329, 0.7779], ["Ta", 0.1176, 0.0253, 0.5119], ["Ta", 0.2217, 0.7303, 0.6189], ["Ta", 0.9335, 0.4345, 0.7534], ["O", 0.0911, 0.4794, 0.8603], ["O", 0.089, 0.6211, 0.5365], ["O", 0.2966, 0.6626, 0.4928], ["Si", 0.2203, 0.5342, 0.8344], ["O", 0.5381, 0.3092, 0.2715], ["O", 0.1192, 0.4515, 0.381], ["Ta", 0.4598, 0.32, 0.1243], ["O", 0.884, 0.4652, 0.9261], ["Ta", 0.91, 0.5853, 0.5499], ["O", 0.6489, 0.5344, 0.9269], ["O", 0.5574, 0.9304, 0.72], ["Ta", 0.5055, 0.3221, 0.4528], ["O", 0.9814, 0.9684, 0.435], ["O", 0.9522, 0.4209, 0.5933], ["Ta", 0.1844, 0.3051, 0.4093], ["O", 0.6986, 0.5814, 0.1567], ["O", 0.9071, 0.7436, 0.485], ["O", 0.0036, 0.1368, 0.1169], ["O", 0.223, 0.3002, 0.5753], ["O", 0.2741, 0.6039, 0.2672], ["O", 0.2919, 0.5869, 0.9437], ["Ta", 0.9674, 0.8188, 0.357], ["O", 0.2823, 0.0279, 0.4686], ["O", 0.5323, 0.6394, 0.6274], ["O", 0.7011, 0.7683, 0.7341], ["Ta", 0.8688, 0.8311, 0.0942], ["Ta", 0.297, 0.6201, 0.1065], ["Si", 0.6093, 0.5971, 0.5203], ["O", 0.7703, 0.9913, 0.1134], ["O", 0.9249, 0.6005, 0.7119], ["O", 0.6895, 0.8035, 0.0382], ["O", 0.265, 0.7876, 0.1194], ["O", 0.2126, 0.2097, 0.7922], ["O", 0.4666, 0.6569, 0.1003]]}, "run_times": ["r²SCAN and HSE06 on the channel's crystal in our DFT code (8 atoms): 8 s on 16 vCPUs (Intel Xeon).", "melt, quench and vibrations of the glass with PET-MAD, 6 runs (102 atoms): 1,055 to 2,287 s each on 4 vCPUs (AMD EPYC, Intel Xeon).", "r²SCAN relaxation of the glass in our DFT code, 6 runs (102 atoms): 179 to 364 s each on 16 vCPUs (AMD EPYC, Intel Xeon).", "levels of the glass in our DFT code, once with HSE06 and twice with dielectric-dependent PBE0, 6 runs (102 atoms): 189 to 661 s each on 16 vCPUs (AMD EPYC, Intel Xeon).", "melt and quench of the insulator on the channel with PET-MAD, 10 runs (282 atoms): 726 to 1,433 s each on 16 vCPUs (AMD EPYC, Intel Xeon).", "r²SCAN relaxation of the stack in our DFT code, 10 runs (378 atoms): 248 to 568 s each on 16 vCPUs (AMD EPYC, Intel Xeon)."]}